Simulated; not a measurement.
{"formula": "Zn2SiO4", "space_group": "R-3", "property": "relaxed structure and ground state", "method": {"name": "PBE0", "program": "dft", "in_general": "The crystal is relaxed with density functional theory in a plane-wave PAW code, using PBE0, a hybrid functional with a quarter of exact exchange, with spin. DFT starts from a learned potential's guess (PET-MAD or PET-OMat) where that lies near the starting structure, and from the starting structure too where the guess goes far. A few collinear magnetic orders are tried wherever a moment survives, and the relaxation keeps the starting symmetry unless such an order lowers it. All this is at 0 K, for perfectly ordered crystals, without zero-point energy, spin–orbit coupling, a Hubbard U or long-range dispersion forces. Here r²SCAN relaxes each crystal first and searches its magnetic orders. PBE0 then relaxes it again on a coarser k-mesh, and its energy is corrected to the usual mesh by the change that r²SCAN shows between the two. In HSE06, where we tested it, that leaves an error of about 2 meV per atom in an insulator, and up to 20 in a metal. Where both functionals give a crystal no moments and a gap of over 0.15 eV, and r²SCAN shows that the coarser mesh displaces its structure, that is corrected in the same way."}, "values": {"volume_Å3_per_atom": 12.51, "density_g_per_cm3": 4.22, "formation_energy_eV_per_atom": -2.189, "band_gap_eV": 5.53, "least_direct_gap_eV": 5.53, "magnetic_order": "none"}, "structure": {"cell": {"a": 13.979, "c": 9.316}, "sites": [["Zn", "18f", 0.0155, 0.2088, 0.0842], ["Zn", "18f", 0.0217, 0.2138, 0.4183], ["Si", "18f", 0.0146, 0.2107, 0.7505], ["O", "18f", 0.0031, 0.3211, 0.7488], ["O", "18f", 0.0759, 0.2054, 0.8963], ["O", "18f", 0.0807, 0.2071, 0.6073], ["O", "18f", 0.1044, 0.2153, 0.2496]], "relaxed_in": "PBE0", "starting_structure": "a measured one from the Crystallography Open Database", "before_relaxation": {"space_group": "R-3", "cell": {"a": 13.948, "c": 9.315}, "sites": [["Zn", "18f", 0.0174, 0.2091, 0.0846], ["Zn", "18f", 0.0231, 0.215, 0.4186], ["Si", "18f", 0.0161, 0.2116, 0.7506], ["O", "18f", 0.0042, 0.322, 0.751], ["O", "18f", 0.0773, 0.2056, 0.8964], ["O", "18f", 0.0836, 0.2092, 0.6074], ["O", "18f", 0.106, 0.2164, 0.2505]]}}, "measured": ["Measured at an unlisted temperature: a = 13.948 Å and c = 9.315 Å (Klaska et al., Acta Crystallographica B, 1978; COD 9007627). The relaxed volume is 0.5% larger. In the measured cell, the relaxed fractional coordinates put every atom within 0.04 Å of its measured place."], "notes_on_the_results": {"notes": ["Relaxed Zn₂SiO₄: space group R-3, 42 atoms in the primitive cell, 12.51 Å³ per atom, 4.22 g/cm³", "Neighbours: Zn1 and Zn2 have 4 O at 1.95 to 1.99 Å [ZnO₄ tetrahedron, angles 104 to 118°]. Si has 4 O (2 at 1.63 and 2 at 1.64 Å) [SiO₄ tetrahedron]. O1, O2, O3 and O4 have 1 Si at 1.63 to 1.64 Å and 2 Zn at 1.95 to 1.99 Å. The shortest Zn–Si distance is 3.10 Å and Zn–Zn 3.11 Å.", "Formation energy: −2.189 eV per atom, from hcp Zn (space group P6_3/mmc), Si (space group Fd-3m) and O₂ molecules.", "Magnetism: no moments.", "r²SCAN had relaxed the crystal to 12.41 Å³ per atom.", "Band gap (PBE0): 5.53 eV, direct, at Γ. On this structure r²SCAN's gap is 3.45 eV, and direct."]}, "run_times": {"this_calculation": ["The learned potential PET-MAD, first guess at the structure, which DFT may not use (42 atoms): 16 s on 4 vCPUs (AMD EPYC).", "r²SCAN single point, 2 runs (42 atoms): 8 s (2×2×2 k-mesh) and 31 s (3×3×3 k-mesh, spin-polarised) on 4 vCPUs.", "r²SCAN single point, 2 runs (42 atoms, 100 k-points): 13 to 16 s each on 16 vCPUs (AMD EPYC).", "r²SCAN relaxation (42 atoms, 3×3×3 k-mesh, 4 steps): 18 s on 4 vCPUs (AMD EPYC 9R45).", "PBE0 relaxation (42 atoms, 2×2×2 k-mesh, 4 steps): 58 s on 16 vCPUs (AMD EPYC).", "r²SCAN single point with band energies, 2 runs (42 atoms, 3×3×3 k-mesh): 6 s (bands at 3 k-points) and 16 s (bands at 47 k-points) on 16 vCPUs (AMD EPYC).", "PBE0 single point (42 atoms, 3×3×3 k-mesh): 33 s on 16 vCPUs (AMD EPYC).", "Together these used 43 vCPU-minutes."]}}